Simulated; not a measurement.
{"formula": "Cu2FeSnS4", "space_group": "I-42m", "property": "band gap and magnetic moments under pressure", "method": {"name": "r²SCAN, from cells of slightly less and more volume with the shape and atoms relaxed, at 0 K", "program": "dft", "known_error": "In our tests of r²SCAN on nine mostly stiff crystals without moments, the gap's dE/d ln V was on average 1.0 eV from the measured one and its dE/dP 7 meV per GPa, though a soft crystal's error per GPa can be many times that, and those tests say nothing of a magnet's slopes."}, "notes": ["The slopes leave out spin–orbit coupling, which can change them.", "The remaining notes are on the crystal's structure and ground state.", "r²SCAN can choose the wrong magnetic order, or give one to a crystal that really has none."], "caution": "Some of these results are doubtful; see the notes after them.", "structure": {"cell": {"a": 5.448, "c": 10.623}, "sites": [["Cu", "4d", 0, 0.5, 0.25], ["Fe", "2a", 0, 0, 0], ["Sn", "2b", 0, 0, 0.5], ["S", "8i", 0.2391, 0.2391, 0.1321]], "relaxed_in": "r²SCAN", "starting_structure": "a measured one from the Crystallography Open Database"}, "values": {"gap_slope_with_pressure_meV_per_GPa": 10.9, "gap_slope_with_log_volume_eV": -0.83, "least_direct_gap_slope_with_log_volume_eV": 0.4, "log_moment_slope_with_log_volume": 0.19, "hydrostatic_bulk_modulus_GPa": 76.4}, "ground_state": {"method": "r²SCAN", "program": "dft", "energy_above_hull_meV_per_atom": 21, "band_gap_eV": 0.54, "band_gap_with_spin_orbit_eV": 0.53, "magnetic_order": "antiferromagnetic"}, "notes_on_the_results": {"notes": ["With 2% less and more volume (steps of 0.02 in ln V), and the shape and atoms relaxed, in the same magnetic order, the pressure changes by +1.60 and −1.46 GPa, which is a bulk modulus of 76.4 GPa. Each 1% of volume changes a by 0.31% and c by 0.39%.", "The r²SCAN gap changes by +17 meV when squeezed and by −17 meV when stretched, so dE/d ln V is −0.83 eV and dE/dP is 10.9 meV per GPa.", "The least direct gap changes by −8 meV when squeezed and by +8 meV when stretched, so its dE/d ln V is 0.40 eV and its dE/dP is −5.2 meV per GPa.", "The integral of the spin density's size, which is 0.49 μB per atom, changes by −0.39% when squeezed and by +0.37% when stretched, so d ln m/d ln V is 0.19.", "A slope of under 1 eV in the volume is within the method's error, so even its sign is unsure.", "The remaining notes are on the crystal's structure and ground state.", "Without a U, the gap in r²SCAN of a compound with moments on an open d shell can be several times too narrow."]}, "run_times": {"this_property": ["r²SCAN relaxation in a fixed cell, 6 runs (16 atoms, 128 k-points, spin-polarised): from 24 s (1 step) to 87 s (4 steps) on 16 vCPUs (AMD EPYC), summing to 4.8 min.", "r²SCAN single point with band energies, 3 runs (16 atoms, 128 k-points, bands at 40 k-points, spin-polarised): 30 to 35 s each on 16 vCPUs (AMD EPYC), summing to 98 s.", "Together these used 1.7 vCPU-hours."]}}